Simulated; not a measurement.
{"reaction": "Sb(OMe)3 + NH3 → Sb(NH2)(OMe)2 + MeOH", "what": "Exchange of OMe in trimethoxoantimony with NH3, in the gas", "ligands": {"OMe": "methoxo", "NH2": "amido"}, "about": "Each species is calculated as one uncharged molecule in vacuum, in its lowest form found, whatever its form in a real solid, liquid or vapour. Molecules are chosen to fill series, and some have never been made.", "series": ["Exchange of OMe in M(OMe)3 with NH3, in the gas", "Exchange of X in SbX3 with NH3, in the gas"], "method": {"program": "The DFT code, in Gaussian basis sets, with all electrons and scalar relativity (X2C).", "structures": "Shapes, conformers and spins were searched with the learned potential OrbMol-v2. The lowest few of each spin were then relaxed in PBE0-D3(BJ), which also gave the harmonic vibrations. That used x2c-TZVPPall on C and H, and the energies' basis on other atoms.", "energies": "Single points on those structures, each with a search for lower electronic states, in x2c-TZVPPall (quadruple zeta from K on) with added diffuse functions, and with no counterpoise correction. Open shells are unrestricted, and so is a singlet where that lowers it. Each species has the spin that is lowest in ωB97M-V, which is the main method. ωB97M(2) is a double hybrid.", "CCSD(T)": "On restricted Hartree–Fock orbitals, in x2c-TZVPPall, plus MP2's change on going to x2c-QZVPPall with added diffuse functions. Hf to Hg instead have cc-pwCVTZ-PP and cc-pwCVQZ-PP, with core potentials. The valence is correlated, with any shells just under it, and the rest is frozen. It isn't extrapolated to a complete basis.", "thermal_terms": "An ideal gas at 1 bar, of rigid rotors with PBE0-D3(BJ)'s unscaled harmonic vibrations. The entropy of modes under about 100 cm⁻¹ is damped by Grimme's formula. Only one conformer counts, so entropies and free energies of floppy molecules are rough. All the methods share these terms, and the spin–orbit shift.", "charges_and_bond_orders": "Intrinsic charges and spin populations come from the DFT code's own form of intrinsic atomic orbitals, and bond orders are Wiberg–Mayer indices in similar orbitals.", "spin_orbit_coupling": "Its shift is that of self-consistent two-component PBE0, in a triple-zeta basis with spin–orbit core potentials on heavy atoms. A light degenerate radical has its first-order lowering instead, and a free F, Cl or Br atom has its hydride's shift plus that lowering (an atom's from the DFT code's built-in PBE atom)."}, "check_against_measurements": "This reaction counts as unchecked, as the check had too few cases like it. On 30 measured exchange enthalpies (nearly all the mean, per ligand, of replacing all of a centre's halides, methyls or hydrides with HF or water), ωB97M-V is off by a mean of 5 kJ/mol (11%), and passes the marks that were set beforehand.", "check_of_the_search": "Of 139 random reactions that were searched again, with 2.5 times the effort and other random starts, 0 of 263 species and 2 of 32 saddles came out over 4 kJ/mol lower. The largest fall in a barrier was 41 kJ/mol (13%). The reaction enthalpies moved by a mean of 0.1 kJ/mol (0.04%). That leaves out 1 whose repeat hadn't ended.", "products_less_reactants": {"enthalpy_at_298_K_kJ_per_mol": {"ωB97M-V": 31.2, "PBE0-D3(BJ)": 28.2, "r²SCAN-D4": 32.6, "ωB97M(2)": 32.8, "CCSD(T)": 31.3}, "agreement": "The 5 values agree on its sign. They span 5 kJ/mol, or 15% of ωB97M-V's.", "its_parts_kJ_per_mol": {"ωB97M-V electronic energy": 32.2, "spin–orbit shift": -0.2, "PBE0-D3(BJ) zero-point energy": 1.5, "heating to 298 K": -2.2}, "PBE0-D3(BJ)_entropy_at_298_K_J_per_mol_K": 17, "ωB97M-V_Gibbs_energy_at_1_bar_kJ_per_mol": {"298 K": 26, "500 K": 21, "700 K": 16}, "D3(BJ)_dispersion's_part_of_PBE0's_value_kJ_per_mol": 3.1}, "barrier": {"path": "One step, in the reactant's spin, in which one molecule of the co-reactant binds to the centre, and passes a hydrogen to the leaving ligand's donor atom. No other mechanism was searched, and one may be faster. Any complex of the two reactants isn't calculated here. Where a Lewis acid meets a base such as NH3 or H2O, the barrier from their complex can be higher by 100 kJ/mol or more.", "search": "It's the lowest found in 32 tries with the learned potential OrbMol-v2, refined in PBE0-D3(BJ). Only the potential's own saddle, which lies close by, was followed downhill to both sides.", "check_against_measurements": "This kind of step is unchecked, as the check had no such case. A check on 9 measured activation energies (of β-hydride elimination from alkyls of B, Al and Ga, and of the decay of SiH4, Si2H6 and GeH4) missed its marks, as only 5 gave a saddle in PBE0. With ωB97M-V added for such saddles, 9 of the same cases give one, and ωB97M-V is off by a mean of 10 kJ/mol (6.3%), and most on Si2H6, whose saddle lies under its products. Its changes between like molecules are 83% off, and too few are clear for a verdict.", "from_the_separate_reactants_to_the_saddle_without_tunnelling": {"enthalpy_at_298_K_kJ_per_mol": {"ωB97M-V": 52.5, "PBE0-D3(BJ)": 39.0, "r²SCAN-D4": 35.8, "ωB97M(2)": 55.5, "CCSD(T)": 54.6}, "agreement": "The 5 values agree on its sign. They span 20 kJ/mol, or 38% of ωB97M-V's.", "its_parts_kJ_per_mol": {"ωB97M-V electronic energy": 59.5, "spin–orbit shift": 0.1, "PBE0-D3(BJ) zero-point energy": -2.0, "heating to 298 K": -5.1}, "PBE0-D3(BJ)_entropy_at_298_K_J_per_mol_K": -161, "ωB97M-V_Gibbs_energy_at_1_bar_kJ_per_mol": {"298 K": 100, "500 K": 133, "700 K": 165}, "D3(BJ)_dispersion's_part_of_PBE0's_value_kJ_per_mol": -9.1}, "saddle_in_PBE0-D3(BJ)": {"imaginary_wavenumber_cm⁻¹": 909, "breaking": [{"bond": "N–H", "length_Å": 1.207, "order": 0.51}, {"bond": "Sb–O", "length_Å": 2.287, "order": 0.34}], "forming": [{"bond": "O–H", "length_Å": 1.279, "order": 0.35}, {"bond": "Sb–N", "length_Å": 2.165, "order": 0.61}], "moving_hydrogen's_intrinsic_charge_e": 0.34, "centre's_intrinsic_charge_e": 1.4, "atoms_Å": "Sb 0.000 0.000 0.000; C -0.577 1.875 -2.193; O -1.008 0.710 -1.529; H -0.946 1.839 -3.221; H 0.514 1.962 -2.226; H -0.982 2.775 -1.718; C 1.899 -0.482 -2.315; O 1.719 0.031 -1.028; H 2.730 0.038 -2.802; H 2.148 -1.551 -2.292; H 1.012 -0.354 -2.952; C -3.296 -0.312 0.350; O -2.035 -0.881 0.558; H -3.453 -0.029 -0.696; H -4.082 -1.016 0.644; H -3.416 0.590 0.961; N -0.425 -1.998 -0.719; H -1.486 -1.756 -0.197; H -0.421 -2.024 -1.730; H 0.122 -2.765 -0.353"}}, "rates": {"method": "Transition-state theory for this one path, with no tunnelling or recrossing, for a free precursor molecule in 100 Pa of the co-reactant. It's capped where the step or its reverse would outrun the collisions of hard spheres 5 Å across. Where the two bind by over about 90 kJ/mol, most of the precursor can be held as their complex, and reacts more slowly than this. It's the forward rate alone, in the high-pressure limit, so a small molecule at a reactor's pressure can be far slower, and a surface far faster. The rates aren't checked against measurements, and an error of 10 kJ/mol changes one 8-fold at 300 °C. The methods share their entropies, whose error can be tenfold too, and isn't in the spread.", "200 °C": {"log10_of_the_rate_per_s": {"ωB97M-V": -4.2, "PBE0-D3(BJ)": -2.7, "r²SCAN-D4": -2.4, "ωB97M(2)": -4.6, "CCSD(T)": -4.5}, "spread_across_methods_in_powers_of_ten": 2.2, "in_ωB97M-V": {"set_by": "the saddle", "ΔH_kJ_per_mol": 53, "log10_of_the_prefactor_of_exp(−ΔH/RT)_per_s": 1.6}}, "300 °C": {"log10_of_the_rate_per_s": {"ωB97M-V": -3.1, "PBE0-D3(BJ)": -1.9, "r²SCAN-D4": -1.6, "ωB97M(2)": -3.4, "CCSD(T)": -3.3}, "spread_across_methods_in_powers_of_ten": 1.8, "in_ωB97M-V": {"set_by": "the saddle", "ΔH_kJ_per_mol": 53, "log10_of_the_prefactor_of_exp(−ΔH/RT)_per_s": 1.7}}, "400 °C": {"log10_of_the_rate_per_s": {"ωB97M-V": -2.3, "PBE0-D3(BJ)": -1.3, "r²SCAN-D4": -1.0, "ωB97M(2)": -2.6, "CCSD(T)": -2.5}, "spread_across_methods_in_powers_of_ten": 1.5, "in_ωB97M-V": {"set_by": "the saddle", "ΔH_kJ_per_mol": 54, "log10_of_the_prefactor_of_exp(−ΔH/RT)_per_s": 1.9}}}, "species": [{"species": "Sb(OMe)3", "name": "trimethoxoantimony", "formula": "C3H9O3Sb", "spin": "singlet", "starts_relaxed": {"by the learned potential": 32, "by DFT, until clearly higher": 2}, "in_PBE0-D3(BJ)": {"bonds_to_the_centre": [{"ligand": "OMe", "count": 1, "distances_Å": {"Sb–O": 1.95}, "bond_order": 0.75, "relaxed_force_constant_N_per_m": 309, "ligand's_intrinsic_charge_e": -0.49}, {"ligand": "OMe", "count": 1, "distances_Å": {"Sb–O": 1.96}, "bond_order": 0.72, "relaxed_force_constant_N_per_m": 303, "ligand's_intrinsic_charge_e": -0.5}, {"ligand": "OMe", "count": 1, "distances_Å": {"Sb–O": 1.935}, "bond_order": 0.78, "relaxed_force_constant_N_per_m": 330, "ligand's_intrinsic_charge_e": -0.48}], "angles_degrees": {"O–Sb–O": [93, 96, 102]}, "centre's_charge_e": {"intrinsic": 1.46, "Bader": 1.92}, "dipole_moment_D": 1.25, "highest_filled_level_eV": -7.69, "orbital_gap_eV": 6.93, "zero_point_energy_kJ_per_mol": 328.3, "entropy_at_298_K_J_per_mol_K": 444, "strongest_harmonic_infrared_bands_[cm⁻¹,km/mol]": [[538, 104], [549, 95], [1085, 92], [1098, 297], [1117, 205]], "atoms_Å": "Sb 0.000 0.000 0.000; C -2.097 1.642 -1.315; O -1.116 1.570 -0.305; H -3.052 1.241 -0.960; H -1.807 1.095 -2.218; H -2.241 2.692 -1.580; C 1.195 0.663 -2.590; O 0.446 -0.299 -1.885; H 1.358 0.289 -3.603; H 0.671 1.623 -2.658; H 2.178 0.842 -2.137; C -2.090 -1.843 -1.085; O -1.305 -1.430 0.015; H -2.277 -2.914 -0.982; H -3.052 -1.322 -1.087; H -1.589 -1.668 -2.039"}}, {"species": "NH3", "name": "ammonia", "formula": "H3N", "smiles": "N", "spin": "singlet"}, {"species": "Sb(NH2)(OMe)2", "name": "amidodimethoxoantimony", "formula": "C2H8NO2Sb", "spin": "singlet", "starts_relaxed": {"by the learned potential": 32, "by DFT, until clearly higher": 2}, "in_PBE0-D3(BJ)": {"bonds_to_the_centre": [{"ligand": "NH2", "count": 1, "distances_Å": {"Sb–N": 2.004}, "bond_order": 0.92, "relaxed_force_constant_N_per_m": 266, "ligand's_intrinsic_charge_e": -0.36}, {"ligand": "OMe", "count": 1, "distances_Å": {"Sb–O": 1.966}, "bond_order": 0.71, "relaxed_force_constant_N_per_m": 301, "ligand's_intrinsic_charge_e": -0.5}, {"ligand": "OMe", "count": 1, "distances_Å": {"Sb–O": 1.952}, "bond_order": 0.75, "relaxed_force_constant_N_per_m": 308, "ligand's_intrinsic_charge_e": -0.49}], "angles_degrees": {"N–Sb–O": [90, 98], "O–Sb–O": [96]}, "centre's_charge_e": {"intrinsic": 1.35, "Bader": 1.8}, "dipole_moment_D": 1.35, "highest_filled_level_eV": -7.24, "orbital_gap_eV": 6.52, "zero_point_energy_kJ_per_mol": 285.3, "entropy_at_298_K_J_per_mol_K": 415, "strongest_harmonic_infrared_bands_[cm⁻¹,km/mol]": [[484, 109], [544, 119], [1090, 184], [1109, 193], [2997, 85]], "atoms_Å": "Sb 0.000 0.000 0.000; N 1.535 -0.902 -0.920; H 1.374 -1.889 -1.077; H 2.434 -0.774 -0.478; C -2.304 -1.755 0.407; O -0.916 -1.731 0.170; H -2.619 -2.800 0.459; H -2.867 -1.265 -0.395; H -2.573 -1.275 1.356; C -1.021 -0.223 -2.743; O -0.984 0.578 -1.583; H -1.464 -1.206 -2.547; H -1.636 0.290 -3.485; H -0.020 -0.374 -3.160"}}, {"species": "MeOH", "name": "methanol", "formula": "CH4O", "smiles": "CO", "spin": "singlet"}], "run_times": ["search over shapes, conformers and spins, with the learned potential OrbMol-v2, 4 runs (4 to 16 atoms): 11 to 136 s each on 4 vCPUs (AMD EPYC).", "PBE0-D3(BJ) relaxations and vibrations, in the DFT code, 2 runs (14 to 16 atoms): 222 to 236 s each on 8 vCPUs (AMD EPYC).", "single points in four functionals, with PBE0's charges and bond orders, in the DFT code, 3 runs (14 to 20 atoms): 100 to 184 s each on 8 vCPUs (AMD EPYC).", "PBE0-D3(BJ) relaxations and vibrations, in the DFT code, 2 runs (4 to 6 atoms): 7 to 16 s each on 4 vCPUs (AMD EPYC).", "single points in four functionals, with PBE0's charges and bond orders, in the DFT code, 2 runs (4 to 6 atoms): 15 to 20 s each on 4 vCPUs (AMD EPYC).", "PBE0 single points without and with spin–orbit coupling, in the DFT code, 4 runs (4 to 16 atoms): 3 to 20 s each on 4 vCPUs (AMD EPYC).", "CCSD(T) in a triple-zeta basis, and MP2 in a quadruple-zeta one, in the DFT code, 2 runs (14 to 16 atoms): 119 to 308 s each on 16 vCPUs (AMD EPYC).", "CCSD(T) in a triple-zeta basis, and MP2 in a quadruple-zeta one, in the DFT code, 2 runs (4 to 6 atoms): 3 to 5 s each on 4 vCPUs (AMD EPYC).", "search for the saddle point, with the learned potential OrbMol-v2 (20 atoms): 404 s on 4 vCPUs (Intel Xeon).", "PBE0-D3(BJ) saddle search and vibrations, in the DFT code (20 atoms): 210 s on 8 vCPUs (AMD EPYC).", "PBE0 single points without and with spin–orbit coupling, in the DFT code (20 atoms): 14 s on 8 vCPUs (AMD EPYC).", "CCSD(T) in a triple-zeta basis, and MP2 in a quadruple-zeta one, in the DFT code (20 atoms): 504 s on 32 vCPUs (Intel Xeon)."]}